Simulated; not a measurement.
{"formula": "Rb2CaCd2Te4", "space_group": "C2/m", "property": "effective masses", "method": {"name": "r²SCAN+rVV10 without spin–orbit coupling or phonons, as the bare bands' conductivity masses, averaged over each edge's carriers at 300 K", "program": "The DFT code and BoltzTraP2 26.3.1", "known_error": "In our tests against HSE06 with spin–orbit coupling, r²SCAN's mean masses were 8% off for the electrons of 12 semiconductors and 13% off for the holes of nine, which were mostly too light."}, "notes": ["A carrier's mass is the harmonic mean over directions.", "The distance to the next band is the least at one k-point, among the states within 0.1 eV of the edge.", "Spin–orbit coupling on its heavy atoms can change the masses markedly.", "The remaining notes are on the crystal's structure and ground state.", "The gap in r²SCAN+rVV10 is typically 20 to 30% too narrow, by our tests.", "With spin–orbit coupling a gap in r²SCAN+rVV10 is usually too narrow, so it needn't be nearer the real one than the gap without."], "values": {"electron_mass_mₑ": 0.36, "electron_masses_by_direction_mₑ": {"along b": 0.2, "at 21° from [101]": 0.39, "at 17° from [10−1]": 1.3}, "electron_density_of_states_mass_mₑ": 0.47, "effective_density_of_conduction_states_at_300_K_per_cm3": 8.1e+18, "conduction_bottom_at": "Γ", "distance_to_the_next_conduction_band_eV": 0.18, "hole_mass_mₑ": 0.72, "hole_masses_by_direction_mₑ": {"at 12° from c": 0.32, "at 12° from the normal to the bc plane": 1.3, "along b": 3.4}, "hole_density_of_states_mass_mₑ": 1.4, "effective_density_of_valence_states_at_300_K_per_cm3": 4.1e+19, "valence_top_at": "Γ", "distance_to_the_next_valence_band_eV": 0.08}, "structure": {"cell": {"a": 17.142, "b": 4.57, "c": 8.655, "beta": 109.02}, "sites": [["Rb", "4i", 0.1243, 0, 0.5552], ["Ca", "2a", 0, 0, 0], ["Cd", "4i", 0.3297, 0, 0.0218], ["Te", "4i", 0.2055, 0, 0.1922], ["Te", "4i", 0.4873, 0, 0.2437]], "relaxed_in": "r²SCAN+rVV10", "starting_structure": "a calculated one from the Alexandria database"}, "ground_state": {"method": "r²SCAN+rVV10", "program": "dft", "energy_above_hull_meV_per_atom": 0, "magnetic_order": "none"}, "run_times": {"this_property": ["r²SCAN+rVV10 single point with band energies, 6 runs (9 atoms, 36 k-points): from 4 s (bands at 50 k-points) to 38 s (bands at 320 k-points) on 16 vCPUs, summing to 1.7 min.", "r²SCAN+rVV10 single point with band energies (9 atoms, 36 k-points, bands at 1 k-point): 8 s on 4 vCPUs (AMD EPYC).", "BoltzTraP2, band interpolation and Boltzmann transport (9 atoms, 5 bands, 793 irreducible k-points): 24 s on 4 vCPUs (Intel Xeon).", "Together these used 30 vCPU-minutes."]}}